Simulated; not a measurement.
{"formula": "SiC", "space_group": "P3m1", "property": "band gap under pressure", "method": {"name": "r²SCAN, from cells of slightly less and more volume with the shape and atoms relaxed, at 0 K", "program": "dft", "known_error": "In our tests of r²SCAN on nine mostly stiff crystals without moments, the gap's dE/d ln V was on average 1.0 eV from the measured one and its dE/dP 7 meV per GPa, though a soft crystal's error per GPa can be many times that."}, "notes": ["The remaining notes are on the crystal's structure and ground state.", "The gap in r²SCAN is typically 20 to 30% too narrow, by our tests."], "caution": "Some of these results are doubtful; see the notes after them.", "values": {"gap_slope_with_pressure_meV_per_GPa": -0.5, "gap_slope_with_log_volume_eV": 0.12, "least_direct_gap_slope_with_log_volume_eV": -0.13, "hydrostatic_bulk_modulus_GPa": 228}, "measured": ["Measured on SiC (phase not stated): bulk modulus 224 GPa.", "Measured on SiC (zinc-blende (B3, 3C), F-43m): bulk modulus 221 GPa (powder, 300 K, in situ synchrotron XRD).", "Measured on SiC (β, F-43m): bulk modulus 220 GPa.", "Measured on SiC (3C, F-43m): pressure slope of the gap -3.4 meV/GPa (reanalysed experimental data, absorption edge).", "Measured on SiC (3C, F-43m): pressure slope of the gap -3.4 meV/GPa (from re-analysis of measured pressure data)."], "structure": {"cell": {"a": 3.079, "c": 90.638}, "sites": [["Si", "1a", 0, 0, 0], ["Si", "1a", 0, 0, 0.0556], ["Si", "1a", 0, 0, 0.1112], ["Si", "1a", 0, 0, 0.2222], ["Si", "1a", 0, 0, 0.2778], ["Si", "1a", 0, 0, 0.3889], ["Si", "1a", 0, 0, 0.4445], ["Si", "1a", 0, 0, 0.5556], ["Si", "1a", 0, 0, 0.6667], ["Si", "1a", 0, 0, 0.7223], ["Si", "1a", 0, 0, 0.8333], ["Si", "1a", 0, 0, 0.8889], ["Si", "1b", "1/3", "2/3", 0.0278], ["Si", "1b", "1/3", "2/3", 0.1389], ["Si", "1b", "1/3", "2/3", 0.1945], ["Si", "1b", "1/3", "2/3", 0.3056], ["Si", "1b", "1/3", "2/3", 0.3612], ["Si", "1b", "1/3", "2/3", 0.4722], ["Si", "1b", "1/3", "2/3", 0.5278], ["Si", "1b", "1/3", "2/3", 0.6111], ["Si", "1b", "1/3", "2/3", 0.6945], ["Si", "1b", "1/3", "2/3", 0.7778], ["Si", "1b", "1/3", "2/3", 0.8611], ["Si", "1b", "1/3", "2/3", 0.9445], ["Si", "1c", "2/3", "1/3", 0.0834], ["Si", "1c", "2/3", "1/3", 0.1667], ["Si", "1c", "2/3", "1/3", 0.25], ["Si", "1c", "2/3", "1/3", 0.3334], ["Si", "1c", "2/3", "1/3", 0.4167], ["Si", "1c", "2/3", "1/3", 0.5], ["Si", "1c", "2/3", "1/3", 0.5833], ["Si", "1c", "2/3", "1/3", 0.6389], ["Si", "1c", "2/3", "1/3", 0.75], ["Si", "1c", "2/3", "1/3", 0.8056], ["Si", "1c", "2/3", "1/3", 0.9167], ["Si", "1c", "2/3", "1/3", 0.9723], ["C", "1a", 0, 0, 0.0208], ["C", "1a", 0, 0, 0.0764], ["C", "1a", 0, 0, 0.132], ["C", "1a", 0, 0, 0.2431], ["C", "1a", 0, 0, 0.2987], ["C", "1a", 0, 0, 0.4097], ["C", "1a", 0, 0, 0.4653], ["C", "1a", 0, 0, 0.5764], ["C", "1a", 0, 0, 0.6875], ["C", "1a", 0, 0, 0.7431], ["C", "1a", 0, 0, 0.8542], ["C", "1a", 0, 0, 0.9098], ["C", "1b", "1/3", "2/3", 0.0487], ["C", "1b", "1/3", "2/3", 0.1597], ["C", "1b", "1/3", "2/3", 0.2153], ["C", "1b", "1/3", "2/3", 0.3264], ["C", "1b", "1/3", "2/3", 0.382], ["C", "1b", "1/3", "2/3", 0.4931], ["C", "1b", "1/3", "2/3", 0.5487], ["C", "1b", "1/3", "2/3", 0.632], ["C", "1b", "1/3", "2/3", 0.7154], ["C", "1b", "1/3", "2/3", 0.7987], ["C", "1b", "1/3", "2/3", 0.882], ["C", "1b", "1/3", "2/3", 0.9654], ["C", "1c", "2/3", "1/3", 0.1043], ["C", "1c", "2/3", "1/3", 0.1876], ["C", "1c", "2/3", "1/3", 0.2709], ["C", "1c", "2/3", "1/3", 0.3543], ["C", "1c", "2/3", "1/3", 0.4376], ["C", "1c", "2/3", "1/3", 0.5209], ["C", "1c", "2/3", "1/3", 0.6042], ["C", "1c", "2/3", "1/3", 0.6598], ["C", "1c", "2/3", "1/3", 0.7708], ["C", "1c", "2/3", "1/3", 0.8264], ["C", "1c", "2/3", "1/3", 0.9375], ["C", "1c", "2/3", "1/3", 0.9931]], "relaxed_in": "r²SCAN", "starting_structure": "a measured one from the Crystallography Open Database"}, "ground_state": {"method": "r²SCAN", "program": "dft", "energy_above_hull_meV_per_atom": 0, "band_gap_eV": 2.2, "magnetic_order": "none"}, "notes_on_the_results": {"notes": ["With 2% less and more volume (steps of 0.02 in ln V), and the shape and atoms relaxed, the pressure changes by +4.73 and −4.38 GPa, which is a bulk modulus of 228 GPa. Each 1% of volume changes a by 0.33% and c by 0.33%.", "The r²SCAN gap changes by −2 meV when squeezed and by +2 meV when stretched, so dE/d ln V is 0.12 eV and dE/dP is −0.5 meV per GPa.", "The least direct gap changes by +2 meV when squeezed and by −3 meV when stretched, so its dE/d ln V is −0.13 eV and its dE/dP is 0.6 meV per GPa.", "A slope of under 1 eV in the volume is within the method's error, so even its sign is unsure."]}, "run_times": {"this_property": ["r²SCAN relaxation in a fixed cell, 5 runs (72 atoms, 144 k-points): from 38 s (2 steps) to 73 s (3 steps) on 16 vCPUs, summing to 4.9 min.", "r²SCAN single point with band energies, 3 runs (72 atoms, 64 k-points, bands at 23 k-points): 27 to 39 s each on 16 vCPUs, summing to 99 s.", "Together these used 1.7 vCPU-hours."]}}